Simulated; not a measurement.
{"formula": "Tl3Pu3HfS8", "space_group": "R-3m", "property": "magnetic ordering temperature, exchange couplings and magnons", "method": {"name": "r²SCAN+rVV10 fit to collinear orders' energies, with a classical Monte Carlo", "program": "The DFT code and UppASD 6.0.2", "known_error": "Our tests had too few crystals with such spins to give its error."}, "notes": ["These values belong to the calculated collinear order, which may well not be the real one, and another order would have others.", "The couplings are from the energies of collinear orders, with the relaxed crystal held. 11 runs were made, in cells of up to 30 atoms. The k-meshes have 24 to 64 points.", "The Curie–Weiss temperature is much rougher than an ordering temperature, and can have the wrong sign where couplings compete.", "With the same couplings, quantum spins S would have mean-field and Curie–Weiss temperatures (S + 1)/S times as large as these classical ones.", "The remaining notes are on the crystal's structure and ground state.", "A partly filled 5f shell has several states in r²SCAN, and a calculation can end in one that is up to 0.1 eV per atom above the lowest, with another gap and another ranking of the magnetic orders.", "r²SCAN puts the filled 5f levels of plutonium too high and the empty ones too low, so the real gap may be much wider than r²SCAN's.", "With spin–orbit coupling a gap in r²SCAN+rVV10 is usually too narrow, so it needn't be nearer the real one than the gap without.", "r²SCAN+rVV10 can choose the wrong magnetic order, or give one to a crystal that really has none."], "caution": "Some of these results are doubtful; see the notes after them.", "values": {"neel_temperature_K": null}, "structure": {"cell": {"a": 8.015, "c": 22.291}, "sites": [["Tl", "9d", 0.5, 0, 0.5], ["Pu", "9e", 0.5, 0, 0], ["Hf", "3a", 0, 0, 0], ["S", "6c", 0, 0, 0.2657], ["S", "18h", 0.1541, 0.8459, 0.0642]], "relaxed_in": "r²SCAN+rVV10", "starting_structure": "a calculated one from the Alexandria database"}, "ground_state": {"method": "r²SCAN+rVV10", "program": "dft", "energy_above_hull_meV_per_atom": 27, "magnetic_order": "antiferromagnetic", "kind_of_order_is_decided_in_this_method": false}, "notes_on_the_results": {"notes": ["Because of the f moments of Pu, none of the figures below is given as a value.", "They are fitted to E = −Σ J e·e over pairs of unit vectors, so a positive J favours parallel spins. There are 5 couplings, out to 8.0 Å, which take in those of longer bonds. Of the couplings, 4 are too small to tell from none, and taken as none. The fit misses the energies by 0.40 meV per spin, where those energies span 19 meV per spin. So large a misfit could hide weak couplings that matter, so the results are rough. The spins are Pu 5.0 μB, by the orders' net moments. Spin–orbit coupling is left out, and the functional describes the f moments of Pu badly, so what follows may be far from the truth.", "The chief couplings in meV, each with the first atom's number of such neighbours: Pu–Pu +6.76 (4 at 4.01 Å).", "All of one atom's couplings add up to: Pu +27.0 meV.", "In the model this order is stable against every small turn, so no spiral, canting or other order lies lower.", "In a classical Monte Carlo (UppASD) it orders at 41 K, against 105 K in mean field. In one direction its order has next to no stiffness, since its layers or chains are hardly coupled or since couplings cancel, and a lone layer or chain of such spins never quite orders. So the Monte Carlo's figure is only an estimate: the temperature at which the order spreads across the finite sample that was simulated, or across one of its layers. Whether and where the real crystal orders would depend on its anisotropy and on quantum fluctuations, which are left out. The Curie–Weiss temperature is +105 K for these classical spins.", "Magnons, by UppASD's linear spin-wave theory without anisotropy: their band is 16 meV wide, and a softer mode lies below the long waves, so no speed is given for them.", "The remaining notes are on the crystal's structure and ground state.", "The ground state's moments on plutonium are the spins alone, without the orbital moments that spin–orbit coupling brings. The real moments on plutonium, and their order, may be quite different, or they may vanish.", "The magnetic order is undecided, since the lowest states are too close to rank with confidence.", "The ground state's band edges weren't searched for again with spin–orbit coupling, so its gap with that may be too wide."]}, "run_times": {"this_property": ["r²SCAN+rVV10 single point, 11 runs (spin-polarised): from 53 s (15 atoms, 4×4×4 k-mesh) to 7.2 min (30 atoms, 24 k-points) on 16 vCPUs (Intel Xeon), summing to 36 min.", "UppASD, classical Heisenberg Monte Carlo temperature scan with the model's ground state and spin waves (6 spins and 12 couplings per cell, supercells of some thousands of spins): 32 s on 16 vCPUs (Intel Xeon).", "Together these used 9.9 vCPU-hours."]}}